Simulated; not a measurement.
{"material": "amorphous Ta₀.₆Mg₀.₄O₁.₉ on Si", "family": "amorphous insulators on silicon, germanium and other cubic channels", "design": {"channel": "Si", "host": "Ta", "guest": "Mg", "share": 0.4, "nitrogen": 0}, "what": "one periodic stack of amorphous Ta₀.₆Mg₀.₄O₁.₉ and Si(001), with two interfaces", "formula": "Mg16Ta24O92Si88", "method": "A stack is periodic, with two abrupt interfaces on Si(001), and has no native oxide, interlayer, hydrogen or fixed charge. The insulator has just enough extra anions to take the electrons of the faces' cut bonds. The insulator was melted and quenched between the faces by the learned potential PET-MAD, with every mass set to 25 u, under restraints that keep the channel whole, its back bonds free of anions, the anions apart and the film unpolarised. Then r²SCAN relaxed it for up to about eight steps at one k-point, with the channel's inner planes held, and lined up the two sides by the potentials at their atoms. The insulator's edges are medians over 6 cells of the glass alone, which PET-MAD quenched and r²SCAN relaxed. They are from PBE0 with 1/ε∞ of exact exchange, in one snapshot of PET-MAD's zero-point and 300 K vibrations. The channel's edges are HSE06's at r²SCAN's lattice, with the valence edge raised as spin–orbit coupling raises r²SCAN's. The code is our DFT code, but for the channel's lattice and spin–orbit shift and the glass's ε∞, which are VASP's.", "check_against_measurements": {"summary": "This method failed its check, against internal photoemission from one group on 12 channels and photoemission from seven groups on silicon. Between channels, a change in the insulator's conduction edge over the channel's valence edge was 0.68 eV off (root mean square), where 0.5 was allowed and predicting no change gives 0.70. A change of insulator was 0.69 eV off for electrons, against 0.64, and 0.87 for holes, against 0.92. Without silica, both were about twice as far off as predicting no change. Against internal photoemission, the conduction edges of insulators other than silica lay 0.5 eV too low on silicon, on average, and 0.5 eV too high on germanium. Barriers for holes were 0.7 eV too high on average, and Al₂O₃'s and HfO₂'s on silicon 0.9 to 2.3 eV too high. Nine of the alloy channels weren't compared, SiGe among them. The channel's gap, which the barrier for electrons subtracts, is unchecked, as are the density, the permittivity and the bonds.", "properties": {}}, "caveats": ["The potential feels no long-range field, and it sets where the ions near the interface end up, and so the interface's dipole. Melting eight pairs again in r²SCAN moved their mean barriers by up to 0.7 eV, and the standard errors leave that out.", "A stack has a gap if r²SCAN gives it over 0.3 eV at its one k-point. The others are averaged in, and the mean is unsound if they are the majority.", "By our own rule, a cell is partly crystallised if its cations' strongest Bragg peak is over half a perfect crystal's. Glassy ones have 0.15 to 0.4 of it, and some lie between.", "The hybrid's gaps of these glasses can miss those of real films by about 2 eV either way. Silica's is 9.9 eV against a measured 8.9 (Afanas'ev and Stesmans, 2000)."], "against_photoemission": "This very pair wasn't compared. In the check's Ta₂O₅ on Si, the barrier for holes is 0.53 eV above one group's measured value. This design may miss by another amount.", "this_stack": {"electron_barrier_ev": 1.195, "hole_barrier_ev": 3.963, "r2scan_gap_at_one_k_point_ev": 1.021}, "mean_of_all_stacks": {"electron_barrier_ev": 1.12, "hole_barrier_ev": 4.038, "percent_with_a_gap": 90.0}, "partly_crystallised": false, "strongest_bragg_peak_of_the_cations": 0.267, "mean_atom_of_the_channel_faces": {"bonds_to_insulator_anions": 2.0, "bonds_to_insulator_cations": 0.062, "bonds_along_the_face": 0.0, "share_with_under_four_bonds": 0.0}, "largest_force_left_ev_angstrom": 0.1, "quench_ps": 14.4, "structure_from_learned_potential": {"lattice_angstrom": [[10.88, 0.0, 0.0], [0.0, 10.88, 0.0], [0.0, 0.0, 31.081]], "sites_fractional": [["Si", 0.028, 0.0348, 0.442], ["Si", 0.2366, 0.242, 0.4344], ["Si", 0.023, 0.5373, 0.4367], ["Si", 0.2333, 0.7415, 0.4344], ["Si", 0.537, 0.0257, 0.4423], ["Si", 0.7413, 0.2386, 0.4398], ["Si", 0.5279, 0.5177, 0.4293], ["Si", 0.7321, 0.7235, 0.4423], ["Si", 0.1267, 0.3859, 0.3938], ["Si", 0.3843, 0.1254, 0.397], ["Si", 0.1253, 0.8869, 0.3949], ["Si", 0.3768, 0.63, 0.3924], ["Si", 0.6383, 0.3735, 0.3911], ["Si", 0.8797, 0.1281, 0.3964], ["Si", 0.6334, 0.8765, 0.3978], ["Si", 0.8743, 0.6316, 0.3937], ["Si", 0.0015, 0.2546, 0.3512], ["Si", 0.256, 0.0047, 0.3511], ["Si", 0.0007, 0.7572, 0.3509], ["Si", 0.2537, 0.503, 0.3492], ["Si", 0.5023, 0.2514, 0.3506], ["Si", 0.7549, 0.0004, 0.3519], ["Si", 0.5041, 0.7581, 0.3511], ["Si", 0.7575, 0.5031, 0.3489], ["Si", 0.125, 0.125, 0.3063], ["Si", 0.375, 0.375, 0.3063], ["Si", 0.125, 0.625, 0.3063], ["Si", 0.375, 0.875, 0.3063], ["Si", 0.625, 0.125, 0.3063], ["Si", 0.875, 0.375, 0.3063], ["Si", 0.625, 0.625, 0.3063], ["Si", 0.875, 0.875, 0.3063], ["Si", 0.0, 0.0, 0.2625], ["Si", 0.25, 0.25, 0.2625], ["Si", 0.0, 0.5, 0.2625], ["Si", 0.25, 0.75, 0.2625], ["Si", 0.5, 0.0, 0.2625], ["Si", 0.75, 0.25, 0.2625], ["Si", 0.5, 0.5, 0.2625], ["Si", 0.75, 0.75, 0.2625], ["Si", 0.125, 0.375, 0.2188], ["Si", 0.375, 0.125, 0.2188], ["Si", 0.125, 0.875, 0.2188], ["Si", 0.375, 0.625, 0.2188], ["Si", 0.625, 0.375, 0.2188], ["Si", 0.875, 0.125, 0.2188], ["Si", 0.625, 0.875, 0.2188], ["Si", 0.875, 0.625, 0.2188], ["Si", 0.0, 0.25, 0.175], ["Si", 0.25, 0.0, 0.175], ["Si", 0.0, 0.75, 0.175], ["Si", 0.25, 0.5, 0.175], ["Si", 0.5, 0.25, 0.175], ["Si", 0.75, 0.0, 0.175], ["Si", 0.5, 0.75, 0.175], ["Si", 0.75, 0.5, 0.175], ["Si", 0.125, 0.125, 0.1313], ["Si", 0.375, 0.375, 0.1313], ["Si", 0.125, 0.625, 0.1313], ["Si", 0.375, 0.875, 0.1313], ["Si", 0.625, 0.125, 0.1313], ["Si", 0.875, 0.375, 0.1313], ["Si", 0.625, 0.625, 0.1313], ["Si", 0.875, 0.875, 0.1313], ["Si", 0.999, 0.0009, 0.0853], ["Si", 0.2488, 0.2503, 0.0868], ["Si", 0.0046, 0.4976, 0.0855], ["Si", 0.252, 0.746, 0.0853], ["Si", 0.5021, 0.9974, 0.0862], ["Si", 0.7521, 0.2456, 0.0853], ["Si", 0.5008, 0.4961, 0.0882], ["Si", 0.754, 0.748, 0.0889], ["Si", 0.1253, 0.3702, 0.0389], ["Si", 0.3723, 0.1219, 0.0438], ["Si", 0.1278, 0.874, 0.042], ["Si", 0.3806, 0.6164, 0.0421], ["Si", 0.6251, 0.3729, 0.0437], ["Si", 0.8729, 0.1231, 0.0373], ["Si", 0.6271, 0.8637, 0.0444], ["Si", 0.8805, 0.6283, 0.0443], ["Si", 0.0238, 0.225, 0.992], ["Si", 0.2341, 0.0147, 0.9979], ["Si", 0.983, 0.7713, 0.9978], ["Si", 0.2777, 0.4716, 0.9971], ["Si", 0.4807, 0.263, 0.001], ["Si", 0.7655, 0.9639, 0.9985], ["Si", 0.5317, 0.7144, 0.9994], ["Si", 0.7425, 0.5139, 0.0036], ["O", 0.2666, 0.3743, 0.7662], ["Ta", 0.1238, 0.0443, 0.6508], ["Ta", 0.3623, 0.4375, 0.5156], ["O", 0.2918, 0.8081, 0.4767], ["Ta", 0.9638, 0.9297, 0.5477], ["Mg", 0.4615, 0.7656, 0.8981], ["O", 0.6379, 0.1325, 0.5598], ["O", 0.6272, 0.6107, 0.663], ["O", 0.502, 0.9368, 0.8845], ["Mg", 0.7794, 0.2144, 0.8412], ["Ta", 0.1346, 0.9792, 0.8096], ["O", 0.4101, 0.6502, 0.6223], ["O", 0.6906, 0.9995, 0.9543], ["O", 0.6386, 0.1339, 0.4535], ["O", 0.4775, 0.4186, 0.8798], ["O", 0.6636, 0.0628, 0.8487], ["O", 0.7324, 0.8456, 0.7928], ["O", 0.0389, 0.2985, 0.5441], ["O", 0.8216, 0.4481, 0.9678], ["Ta", 0.155, 0.643, 0.9129], ["Mg", 0.8146, 0.7042, 0.5476], ["O", 0.2765, 0.7378, 0.8949], ["Ta", 0.6158, 0.8823, 0.7424], ["Mg", 0.1842, 0.2032, 0.5241], ["O", 0.2893, 0.9673, 0.9542], ["O", 0.0936, 0.8846, 0.6782], ["O", 0.8113, 0.2989, 0.481], ["O", 0.0869, 0.5741, 0.8613], ["O", 0.0386, 0.9948, 0.5982], ["O", 0.2563, 0.8056, 0.5627], ["Ta", 0.6041, 0.5365, 0.7218], ["O", 0.5069, 0.9524, 0.6968], ["O", 0.1752, 0.8631, 0.7643], ["O", 0.2774, 0.9776, 0.8407], ["Mg", 0.773, 0.72, 0.6705], ["O", 0.2823, 0.3362, 0.5609], ["Ta", 0.0844, 0.2415, 0.8819], ["O", 0.8833, 0.712, 0.6215], ["O", 0.9024, 0.5377, 0.5621], ["O", 0.5893, 0.5322, 0.7861], ["Ta", 0.4223, 0.0847, 0.6734], ["O", 0.2817, 0.294, 0.481], ["O", 0.5004, 0.9663, 0.4891], ["O", 0.5472, 0.6565, 0.8575], ["Mg", 0.8281, 0.3472, 0.9202], ["O", 0.4816, 0.8733, 0.7971], ["O", 0.909, 0.5135, 0.7913], ["Mg", 0.625, 0.966, 0.5439], ["O", 0.6036, 0.0558, 0.7688], ["O", 0.4708, 0.4353, 0.4675], ["O", 0.157, 0.1956, 0.6181], ["O", 0.7499, 0.48, 0.8745], ["O", 0.3298, 0.5899, 0.8142], ["O", 0.4497, 0.4938, 0.7101], ["O", 0.3026, 0.9829, 0.6413], ["Ta", 0.6613, 0.2443, 0.6028], ["Ta", 0.3488, 0.9074, 0.5254], ["O", 0.4572, 0.1478, 0.8791], ["O", 0.971, 0.4865, 0.4818], ["Ta", 0.8996, 0.853, 0.7836], ["O", 0.9944, 0.4006, 0.6297], ["O", 0.9575, 0.0037, 0.7684], ["O", 0.9967, 0.2622, 0.9407], ["Mg", 0.397, 0.2955, 0.9127], ["O", 0.2229, 0.5229, 0.9496], ["Mg", 0.9167, 0.2743, 0.6656], ["O", 0.2351, 0.2104, 0.9089], ["O", 0.0424, 0.6111, 0.6801], ["O", 0.5857, 0.4007, 0.6156], ["Mg", 0.9775, 0.1757, 0.747], ["O", 0.1388, 0.5626, 0.5911], ["O", 0.1293, 0.1444, 0.4532], ["O", 0.7816, 0.3312, 0.5668], ["O", 0.8095, 0.2039, 0.7736], ["Mg", 0.3633, 0.8213, 0.6141], ["O", 0.6226, 0.6202, 0.4484], ["Ta", 0.6075, 0.0919, 0.9112], ["O", 0.044, 0.7207, 0.951], ["Mg", 0.3156, 0.0383, 0.9002], ["Mg", 0.3342, 0.5626, 0.6709], ["O", 0.5214, 0.1995, 0.9551], ["Ta", 0.6455, 0.2345, 0.761], ["Ta", 0.596, 0.4929, 0.8481], ["O", 0.1175, 0.6517, 0.4483], ["O", 0.4742, 0.509, 0.5518], ["Ta", 0.8995, 0.3833, 0.5278], ["O", 0.1599, 0.3552, 0.8429], ["O", 0.258, 0.4119, 0.6519], ["O", 0.623, 0.306, 0.8138], ["O", 0.2541, 0.5569, 0.5068], ["O", 0.5606, 0.7176, 0.7389], ["O", 0.9245, 0.317, 0.8644], ["O", 0.9883, 0.0007, 0.4922], ["Ta", 0.557, 0.5713, 0.6045], ["O", 0.7475, 0.8659, 0.7065], ["O", 0.9666, 0.3569, 0.7212], ["Ta", 0.9505, 0.5242, 0.7349], ["O", 0.7252, 0.2126, 0.9036], ["O", 0.6604, 0.6707, 0.5752], ["O", 0.4731, 0.7641, 0.9573], ["O", 0.6647, 0.3655, 0.7225], ["O", 0.2567, 0.045, 0.5289], ["O", 0.7711, 0.2013, 0.6448], ["Ta", 0.3052, 0.2119, 0.7539], ["Ta", 0.1983, 0.4978, 0.8058], ["O", 0.9559, 0.7365, 0.7444], ["O", 0.0044, 0.7687, 0.5418], ["O", 0.1243, 0.1153, 0.9886], ["O", 0.3783, 0.3654, 0.9791], ["O", 0.1541, 0.1334, 0.7748], ["O", 0.0554, 0.0941, 0.8543], ["O", 0.0103, 0.1269, 0.685], ["O", 0.7864, 0.7579, 0.4877], ["O", 0.4657, 0.2036, 0.722], ["O", 0.5086, 0.164, 0.6329], ["O", 0.8005, 0.9141, 0.5565], ["O", 0.8, 0.575, 0.7119], ["Mg", 0.4797, 0.6896, 0.7982], ["O", 0.6387, 0.6128, 0.9868], ["Ta", 0.132, 0.757, 0.7161], ["Ta", 0.5002, 0.0223, 0.8274], ["Ta", 0.1692, 0.363, 0.6072], ["O", 0.3957, 0.1477, 0.7985], ["O", 0.0106, 0.8527, 0.8303], ["O", 0.2806, 0.7151, 0.6959], ["Ta", 0.9861, 0.5762, 0.6185], ["Mg", 0.9152, 0.4925, 0.8505], ["O", 0.4723, 0.9002, 0.5691], ["Mg", 0.1595, 0.6741, 0.5385], ["O", 0.8765, 0.8701, 0.9831], ["O", 0.2575, 0.1367, 0.698], ["O", 0.1251, 0.5821, 0.7586]]}, "structure_after_r2scan": {"lattice_angstrom": [[10.88, 0.0, 0.0], [0.0, 10.88, 0.0], [0.0, 0.0, 31.081]], "sites_fractional": [["Si", 0.024, 0.0344, 0.4421], ["Si", 0.2327, 0.2432, 0.4334], ["Si", 0.0179, 0.5341, 0.4383], ["Si", 0.2258, 0.7384, 0.4363], ["Si", 0.5259, 0.0221, 0.4425], ["Si", 0.7291, 0.2323, 0.4371], ["Si", 0.5246, 0.5175, 0.4319], ["Si", 0.7276, 0.727, 0.4403], ["Si", 0.1222, 0.3865, 0.394], ["Si", 0.3783, 0.1238, 0.3969], ["Si", 0.1212, 0.8842, 0.3958], ["Si", 0.3719, 0.6278, 0.3948], ["Si", 0.6294, 0.3737, 0.3913], ["Si", 0.8752, 0.1256, 0.3962], ["Si", 0.6254, 0.8764, 0.3975], ["Si", 0.8722, 0.6305, 0.3945], ["Si", 0.999, 0.2529, 0.3511], ["Si", 0.2525, 0.0015, 0.3511], ["Si", 0.9987, 0.7545, 0.3508], ["Si", 0.2521, 0.5022, 0.3496], ["Si", 0.4987, 0.2489, 0.3502], ["Si", 0.7511, 0.998, 0.3515], ["Si", 0.4996, 0.7541, 0.3514], ["Si", 0.755, 0.5009, 0.3494], ["Si", 0.125, 0.125, 0.3063], ["Si", 0.375, 0.375, 0.3063], ["Si", 0.125, 0.625, 0.3063], ["Si", 0.375, 0.875, 0.3063], ["Si", 0.625, 0.125, 0.3063], ["Si", 0.875, 0.375, 0.3063], ["Si", 0.625, 0.625, 0.3063], ["Si", 0.875, 0.875, 0.3063], ["Si", 0.0, 0.0, 0.2625], ["Si", 0.25, 0.25, 0.2625], ["Si", 0.0, 0.5, 0.2625], ["Si", 0.25, 0.75, 0.2625], ["Si", 0.5, 0.0, 0.2625], ["Si", 0.75, 0.25, 0.2625], ["Si", 0.5, 0.5, 0.2625], ["Si", 0.75, 0.75, 0.2625], ["Si", 0.125, 0.375, 0.2188], ["Si", 0.375, 0.125, 0.2188], ["Si", 0.125, 0.875, 0.2188], ["Si", 0.375, 0.625, 0.2188], ["Si", 0.625, 0.375, 0.2188], ["Si", 0.875, 0.125, 0.2188], ["Si", 0.625, 0.875, 0.2188], ["Si", 0.875, 0.625, 0.2188], ["Si", 0.0, 0.25, 0.175], ["Si", 0.25, 0.0, 0.175], ["Si", 0.0, 0.75, 0.175], ["Si", 0.25, 0.5, 0.175], ["Si", 0.5, 0.25, 0.175], ["Si", 0.75, 0.0, 0.175], ["Si", 0.5, 0.75, 0.175], ["Si", 0.75, 0.5, 0.175], ["Si", 0.125, 0.125, 0.1313], ["Si", 0.375, 0.375, 0.1313], ["Si", 0.125, 0.625, 0.1313], ["Si", 0.375, 0.875, 0.1313], ["Si", 0.625, 0.125, 0.1313], ["Si", 0.875, 0.375, 0.1313], ["Si", 0.625, 0.625, 0.1313], ["Si", 0.875, 0.875, 0.1313], ["Si", 0.9994, 0.0003, 0.086], ["Si", 0.2483, 0.2504, 0.0879], ["Si", 0.0022, 0.4989, 0.0861], ["Si", 0.2509, 0.7459, 0.086], ["Si", 0.5021, 0.9983, 0.0875], ["Si", 0.7503, 0.2477, 0.0855], ["Si", 0.5007, 0.4963, 0.0871], ["Si", 0.7525, 0.7494, 0.0889], ["Si", 0.1231, 0.3698, 0.0408], ["Si", 0.3711, 0.1207, 0.0457], ["Si", 0.1267, 0.8731, 0.0427], ["Si", 0.3771, 0.6191, 0.0419], ["Si", 0.6268, 0.374, 0.0415], ["Si", 0.8712, 0.1226, 0.0389], ["Si", 0.6243, 0.8675, 0.0449], ["Si", 0.8772, 0.6276, 0.0443], ["Si", 0.0266, 0.2195, 0.9961], ["Si", 0.2368, 0.0126, 0.9996], ["Si", 0.9771, 0.7744, 0.0002], ["Si", 0.2726, 0.471, 0.9992], ["Si", 0.4741, 0.2627, 0.0031], ["Si", 0.7628, 0.9674, 0.9994], ["Si", 0.5266, 0.7221, 0.0004], ["Si", 0.7386, 0.522, 0.0009], ["O", 0.2365, 0.3773, 0.7666], ["Ta", 0.0989, 0.0462, 0.6521], ["Ta", 0.3606, 0.431, 0.5191], ["O", 0.2781, 0.8072, 0.4792], ["Ta", 0.9466, 0.9293, 0.5478], ["Mg", 0.4471, 0.7738, 0.8996], ["O", 0.5949, 0.1407, 0.5637], ["O", 0.6268, 0.6275, 0.6657], ["O", 0.5084, 0.9372, 0.8815], ["Mg", 0.7437, 0.2642, 0.8447], ["Ta", 0.094, 0.9837, 0.8122], ["O", 0.3991, 0.6525, 0.6217], ["O", 0.6914, 0.0093, 0.9544], ["O", 0.6287, 0.1295, 0.4539], ["O", 0.4502, 0.4202, 0.8799], ["O", 0.652, 0.0904, 0.8499], ["O", 0.7006, 0.8526, 0.7969], ["O", 0.0215, 0.2935, 0.5423], ["O", 0.8096, 0.4754, 0.9592], ["Ta", 0.1457, 0.6415, 0.9165], ["Mg", 0.7867, 0.7118, 0.5453], ["O", 0.2673, 0.7359, 0.8981], ["Ta", 0.5853, 0.8872, 0.7455], ["Mg", 0.1694, 0.205, 0.5199], ["O", 0.2932, 0.9711, 0.9551], ["O", 0.0607, 0.8915, 0.6819], ["O", 0.7952, 0.2928, 0.4795], ["O", 0.0643, 0.5774, 0.8679], ["O", 0.0167, 0.9925, 0.6], ["O", 0.2334, 0.8104, 0.5643], ["Ta", 0.5738, 0.547, 0.7203], ["O", 0.4968, 0.9654, 0.6972], ["O", 0.1685, 0.8771, 0.7649], ["O", 0.2227, 0.9664, 0.8479], ["Mg", 0.7841, 0.7193, 0.6772], ["O", 0.2561, 0.3337, 0.5599], ["Ta", 0.0645, 0.2506, 0.8823], ["O", 0.8491, 0.713, 0.6171], ["O", 0.8557, 0.5316, 0.5577], ["O", 0.5237, 0.5361, 0.7825], ["Ta", 0.3992, 0.0947, 0.6756], ["O", 0.2789, 0.2984, 0.4798], ["O", 0.4866, 0.9657, 0.4899], ["O", 0.5132, 0.6628, 0.8549], ["Mg", 0.8286, 0.3283, 0.9311], ["O", 0.4591, 0.8863, 0.7965], ["O", 0.9661, 0.5071, 0.7942], ["Mg", 0.6023, 0.9754, 0.5451], ["O", 0.5875, 0.0635, 0.77], ["O", 0.4784, 0.4421, 0.4739], ["O", 0.1302, 0.1989, 0.6207], ["O", 0.7194, 0.4732, 0.8528], ["O", 0.2735, 0.6108, 0.8112], ["O", 0.4275, 0.5043, 0.6998], ["O", 0.2793, 0.991, 0.6438], ["Ta", 0.6429, 0.2473, 0.6061], ["Ta", 0.3325, 0.91, 0.5279], ["O", 0.4374, 0.1426, 0.8809], ["O", 0.9635, 0.4788, 0.4827], ["Ta", 0.8583, 0.8632, 0.7746], ["O", 0.9611, 0.3969, 0.6237], ["O", 0.9211, 0.016, 0.7661], ["O", 0.9902, 0.2575, 0.9454], ["Mg", 0.3795, 0.295, 0.9148], ["O", 0.2147, 0.5174, 0.952], ["Mg", 0.8934, 0.2724, 0.6625], ["O", 0.2158, 0.2151, 0.9084], ["O", 0.9685, 0.5949, 0.6747], ["O", 0.6146, 0.4156, 0.6228], ["Mg", 0.9474, 0.1869, 0.7476], ["O", 0.102, 0.5621, 0.5859], ["O", 0.1244, 0.1467, 0.4537], ["O", 0.7741, 0.305, 0.5672], ["O", 0.7834, 0.2312, 0.7776], ["Mg", 0.3371, 0.8229, 0.6173], ["O", 0.6224, 0.6201, 0.4486], ["Ta", 0.596, 0.0967, 0.9134], ["O", 0.0378, 0.7229, 0.9543], ["Mg", 0.2855, 0.0444, 0.9009], ["Mg", 0.299, 0.5719, 0.6664], ["O", 0.5033, 0.193, 0.9567], ["Ta", 0.6201, 0.244, 0.7598], ["Ta", 0.5527, 0.4989, 0.8427], ["O", 0.1139, 0.6458, 0.4541], ["O", 0.4678, 0.4729, 0.5631], ["Ta", 0.8783, 0.3727, 0.5258], ["O", 0.1367, 0.3603, 0.8421], ["O", 0.2197, 0.4238, 0.6486], ["O", 0.5702, 0.3104, 0.8101], ["O", 0.2687, 0.5635, 0.5133], ["O", 0.5232, 0.7278, 0.7386], ["O", 0.9053, 0.3336, 0.8728], ["O", 0.9838, 0.9994, 0.4927], ["Ta", 0.5482, 0.576, 0.6072], ["O", 0.741, 0.8636, 0.7176], ["O", 0.9317, 0.3622, 0.7184], ["Ta", 0.9328, 0.5289, 0.7317], ["O", 0.6986, 0.2321, 0.9077], ["O", 0.6292, 0.6755, 0.5712], ["O", 0.4767, 0.7792, 0.9579], ["O", 0.6333, 0.3767, 0.7218], ["O", 0.2451, 0.0504, 0.5307], ["O", 0.7448, 0.1873, 0.6479], ["Ta", 0.2759, 0.2117, 0.7577], ["Ta", 0.1526, 0.5022, 0.8017], ["O", 0.9446, 0.7408, 0.7419], ["O", 0.9825, 0.7663, 0.5435], ["O", 0.1268, 0.1124, 0.9893], ["O", 0.3726, 0.3645, 0.9812], ["O", 0.1226, 0.1382, 0.7765], ["O", 0.0217, 0.1066, 0.8542], ["O", 0.9866, 0.1318, 0.686], ["O", 0.7785, 0.767, 0.486], ["O", 0.4393, 0.2066, 0.7262], ["O", 0.4797, 0.1884, 0.6374], ["O", 0.7816, 0.9243, 0.5548], ["O", 0.7696, 0.5823, 0.7308], ["Mg", 0.4302, 0.7018, 0.7981], ["O", 0.6311, 0.6193, 0.988], ["Ta", 0.1213, 0.7722, 0.7206], ["Ta", 0.4948, 0.0353, 0.829], ["Ta", 0.1379, 0.3631, 0.6038], ["O", 0.362, 0.1361, 0.8019], ["O", 0.9737, 0.8555, 0.8227], ["O", 0.2504, 0.7351, 0.685], ["Ta", 0.9449, 0.5724, 0.6101], ["Mg", 0.8971, 0.5042, 0.8527], ["O", 0.4526, 0.9036, 0.572], ["Mg", 0.1454, 0.677, 0.5349], ["O", 0.8718, 0.8724, 0.9839], ["O", 0.2344, 0.1383, 0.7015], ["O", 0.1172, 0.5885, 0.743]]}, "definitions": "The barrier for holes is the channel's valence edge less the insulator's, and that for electrons is the insulator's conduction edge less the channel's. By our own rule, the glass's valence edge passes over one filled level for every 20 anions, which in oxides usually puts it 0.2 to 0.7 eV under the highest, and with nitrogen can put it further. Its conduction edge passes over up to as many empty levels that are spread over fewer than ten atoms.", "run_times": ["r²SCAN and HSE06 on the channel's crystal in our DFT code (8 atoms): 26 s on 16 vCPUs (Intel Xeon).", "melt, quench and vibrations of the glass with PET-MAD, 6 runs (107 atoms): 2,184 to 2,443 s each on 4 vCPUs (AMD EPYC).", "r²SCAN relaxation of the glass in our DFT code, 6 runs (107 atoms): 145 to 549 s each on 16 vCPUs (AMD EPYC, Intel Xeon).", "levels of the glass in our DFT code, once with HSE06 and twice with dielectric-dependent PBE0, 6 runs (107 atoms): 219 to 254 s each on 16 vCPUs (AMD EPYC).", "melt and quench of the insulator on the channel with PET-MAD, 10 runs (220 atoms): 977 to 1,294 s each on 16 vCPUs (AMD EPYC).", "r²SCAN relaxation of the stack in our DFT code, 10 runs (220 atoms): 113 to 414 s each on 16 vCPUs (AMD EPYC, Intel Xeon)."]}